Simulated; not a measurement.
{"formula": "KCu(HSeO3)2Br", "space_group": "P2/c", "property": "magnetic ground state among collinear orders", "method": {"name": "r²SCAN+U (U = 3 eV on Cu)", "program": "dft", "known_error": "It can choose the wrong order, or give one to a crystal that really has none, and on three antiferromagnets of divalent Cu in our tests, r²SCAN with a U made the strongest coupling 1.3 to 1.9 times the measured one. Its competing phases and elements may have used any of our builds. Put on one zero, their energies agreed within 0.13 meV per atom in nine of ten, but about one magnetic run in fifty ended in another state."}, "notes": ["The moments are spins alone, and a site's is that within a sphere whose radius is about 0.4 of its atom's shortest bond.", "A label such as O2 counts that element's sites, in the structure's order.", "In our tests on ten oxides and oxychlorides of divalent Cu, the gap in r²SCAN with a U missed measured ones by 0.4 eV on average, and was from 1.0 too narrow to 0.4 too wide."], "caution": "Some of these results are doubtful; see the notes after them.", "structure": {"cell": {"a": 6.3, "b": 6.025, "c": 10.516, "beta": 101.09}, "sites": [["K", "2e", 0, 0.1653, 0.25], ["Cu", "2f", 0.5, 0.4976, 0.25], ["H", "4g", 0.0706, 0.3372, 0.594], ["Se", "4g", 0.2969, 0.3093, 0.9802], ["Br", "2f", 0.5, 0.955, 0.25], ["O", "4g", 0.0353, 0.2113, 0.9157], ["O", "4g", 0.2386, 0.4479, 0.1116], ["O", "4g", 0.3151, 0.4715, 0.3805]], "relaxed_in": "r²SCAN+U (U = 3 eV on Cu)", "starting_structure": "a calculated one from the Open Quantum Materials Database"}, "values": {"magnetic_order": "antiferromagnetic", "kind_of_order_is_decided_in_this_method": true, "net_moment_μB_per_formula_unit": 0.0, "site_moments_μB": {"Cu": [0.72, -0.72], "O2": [0.04, -0.04], "O3": [0.06, -0.06]}, "list_of_orders": [{"order": "spins opposed in all of the Cu–Cu pairs at 5.26 Å, none at 6.02 Å and all at 6.30 Å", "energy_meV_per_magnetic_atom": -4.2}, {"order": "spins opposed in all of the Cu–Cu pairs at 5.26 Å, all at 6.02 Å and all at 6.30 Å", "energy_meV_per_magnetic_atom": -4.1}, {"order": "the ground state's order (spins opposed in all of the Cu–Cu pairs at 5.26 Å, none at 6.02 Å and none at 6.30 Å)", "energy_meV_per_magnetic_atom": -4.1}, {"order": "spins opposed in all of the Cu–Cu pairs at 5.26 Å, all at 6.02 Å and none at 6.30 Å", "energy_meV_per_magnetic_atom": -4.0}, {"order": "parallel spins", "energy_meV_per_magnetic_atom": 0}]}, "ground_state": {"method": "r²SCAN+U", "program": "dft", "energy_above_hull_meV_per_atom": 0}, "notes_on_the_results": {"notes": ["By their coarse meshes of k-points, the list's energies can be several meV off.", "Spins are opposed in all of the Cu–Cu pairs at 5.26 Å and in none at 6.02 Å. The spins form alternating (001) layers, 5.2 Å apart. The pairs that Br bridges at over 140° are Cu–Br–Cu at 6.02 Å (180°), all parallel.", "This is the lowest state found from 13 collinear starts. The list's distances and energies, per Cu, are from rougher runs with fewer k-points, on the structure relaxed from parallel spins. With the full k-points, and relaxed only where that promised a gain, this state lies 4.1 meV per Cu below parallel spins. Relaxing this order promised next to no gain, so its structure is the one to which the parallel start relaxed. The order that is lowest in the list has no final run to set against this one, so the pattern of the opposed spins is in doubt. The list leaves out further states, from −2.2 up.", "The electrons with a U may settle in several states, and this is the lowest that a search found in this cell."]}}